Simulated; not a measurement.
{"formula": "C16H24Cl4N2Pd", "space_group": "C2", "property": "refractive index and optical absorption", "method": {"name": "r²SCAN+rVV10 by independent particles, moved to HSE06's gap, without excitons, local fields, phonons or spin–orbit coupling", "program": "dft", "known_error": "In our tests on three crystals of molecules or rare-gas atoms the refractive index was 6 to 9% too high, partly because their relaxed cells are denser than the measured ones."}, "notes": ["If this gap lies between the filled and the empty d levels of Pd, excitations within that shell can absorb light far below it.", "The onsets rest on HSE06's gap, which is too narrow in such crystals, and leave out excitons, which lower a real edge and so take back much of that error, or reverse it. In our two tests, that gap lay 0.3 and 0.4 eV above the measured edge of absorption.", "Coordinates of k are in the reciprocal axes of the conventional cell.", "The remaining notes are on the crystal's structure and ground state.", "In a crystal of molecules, the gap in r²SCAN+rVV10 was typically 35 to 45% narrower than by G₀W₀ in our tests."], "caution": "Some of these results are doubtful; see the notes after them.", "values": {"refractive_index_at_long_wavelengths": 1.71, "electronic_permittivity": 2.92, "refractive_index_at_589_nm": 1.74, "refractive_index_at_589_nm_by_polarisation": {"at 28° from c": 1.67, "along b": 1.76, "at 22° from a": 1.79}, "birefringence_at_long_wavelengths": 0.103, "birefringence_at_589_nm": 0.115, "abbe_number": 30, "onset_of_direct_absorption_at_1_per_μm_eV": 4.54, "onset_above_band_gap_eV": 1.08, "onset_of_direct_absorption_at_10_per_μm_eV": 5.0, "direct_absorption_at_589_nm_per_μm": 0, "efficiency_of_an_ideal_solar_cell_0.5_μm_thick_by_direct_absorption_percent": 0.3}, "structure": {"cell": {"a": 10.789, "b": 7.122, "c": 13.007, "beta": 95.74}, "sites": [["N", "4c", 0.1476, -0.0008, 0.1232], ["H", "4c", -0.0015, 0.2049, 0.3379], ["H", "4c", 0.0233, 0.9527, 0.2316], ["H", "4c", 0.0452, 0.7896, 0.5963], ["H", "4c", 0.0887, 0.1066, 0.0964], ["H", "4c", 0.0851, 0.4517, 0.4593], ["H", "4c", 0.1305, 0.542, 0.7155], ["H", "4c", 0.1292, 0.8875, 0.0736], ["H", "4c", 0.1307, 0.652, 0.211], ["H", "4c", 0.1548, 0.7284, 0.3411], ["H", "4c", 0.1877, 0.9955, 0.5084], ["H", "4c", 0.2248, 0.2515, 0.7403], ["H", "4c", 0.2378, 0.042, 0.1166], ["Pd", "2a", 0, 0.4986, 0], ["C", "4c", 0.0986, 0.223, 0.3531], ["C", "4c", 0.1245, 0.953, 0.2325], ["C", "4c", 0.1453, 0.7705, 0.6099], ["C", "4c", 0.147, 0.3612, 0.4211], ["C", "4c", 0.1747, 0.7593, 0.2624], ["C", "4c", 0.1779, 0.1062, 0.3038], ["C", "4c", 0.1934, 0.6306, 0.6769], ["C", "4c", 0.2248, 0.8859, 0.5604], ["Cl", "4c", 0.0919, 0.2688, 0.9082], ["Cl", "4c", 0.1035, 0.7301, 0.918]], "relaxed_in": "r²SCAN+rVV10", "starting_structure": "a measured one from the Crystallography Open Database"}, "ground_state": {"method": "r²SCAN+rVV10", "program": "dft", "energy_above_hull_meV_per_atom": 103, "magnetic_order": "none"}, "notes_on_the_results": {"notes": ["Every transition is moved up by 1.38 eV, which makes the least direct gap 3.47 eV, as in HSE06. That is also its band gap, to within 0.02 eV.", "The transition across r²SCAN+rVV10's least direct gap, at the zone-boundary point k = (0.5, 0.5, 0), is forbidden or nearly so: its Kane energy 2|p|²/m is under 0.01 eV. The first transition at that point whose mean Kane energy is 1 eV or more lies 2.52 eV higher.", "Direct absorption that is under 1 per μm, but can still matter in a thick piece, begins at the least direct gap of 3.47 eV.", "Some polarisation reaches 1 per μm at 3.78 eV, but from 3.91 to 4.52 eV none does, and only at 5.24 eV do they all. The first polarisation lies at 5° from a and the last at 45° from a, 50° apart. In between, the strongest absorption falls back to 0.00 per μm, at 4.43 eV.", "Up to 10 eV, the mean ε₂, smoothed by 0.1 eV, has peaks of 1.4 at 5.2 eV and 7.2 at 6.6 eV.", "Spin–orbit coupling, which is left out, narrows the band gap by 0.06 eV, and may move the onsets by as much.", "A weaker band lies below the main absorption, and the onset at 1 per μm may be either's.", "The remaining notes are on the crystal's structure and ground state.", "Its volume ends 7% smaller than in the measured structure from which it began. The calculation leaves out thermal and zero-point expansion."]}, "run_times": {"this_property": ["HSE06 single point with band energies (47 atoms, 30 k-points, bands at 6 k-points): 70 s on 32 vCPUs (Intel Xeon).", "r²SCAN+rVV10 single point with independent-particle optics (47 atoms, 36 k-points, 195 bands, k·p interpolation between the k-points): 41 s on 16 vCPUs (AMD EPYC).", "r²SCAN+rVV10 single point with independent-particle optics (47 atoms, 36 k-points, 1 k-point for the optics, 67 empty bands): 26 s on 16 vCPUs (AMD EPYC).", "Together these used 55 vCPU-minutes."]}}